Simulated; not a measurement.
{"formula": "Er3Al5O12", "space_group": "Ia-3d", "property": "relaxed structure and ground state", "method": {"name": "RPBE", "program": "our DFT code", "in_general": "The crystal is relaxed with density functional theory in our DFT code, a plane-wave PAW code, using RPBE, a GGA functional, with spin. DFT starts from a learned potential's guess (PET-MAD or PET-OMat) where that lies near the starting structure, and from the starting structure too where the guess goes far. A few collinear magnetic orders are tried wherever a moment survives, and the relaxation keeps the starting symmetry unless such an order lowers it. All this is at 0 K, for perfectly ordered crystals, without zero-point energy, spin–orbit coupling, a Hubbard U or long-range dispersion forces.", "caveats": ["Holding 4f in the core can leave false steps in formation energy against La and Lu, which keep it in the valence. We haven't measured them in RPBE. A frozen 4f shell overstates the lanthanides' contraction. In our r²SCAN tests against measured cells, insulators' volumes were typically 2% too large with Pr or Nd and 1 to 2% too small with Dy to Tm, against 0.5% too large with Y, La or Lu.", "Our PAW files hold the 4f electrons of Er in the core, as those of a trivalent ion, so its 4f moments and levels are left out unless a method treats that shell by name."]}, "notes": ["Er is calculated as trivalent, with its 4f electrons held in the core, so their moment and levels are left out. Its PAW file is pslibrary's, regenerated by Quantum ESPRESSO 7.5's atomic code with an added f projector that was set by agreement with VASP.", "Holding 4f in the core can leave false steps in formation energy against La and Lu, which keep it in the valence. We haven't measured them in RPBE. A frozen 4f shell overstates the lanthanides' contraction. In our r²SCAN tests against measured cells, insulators' volumes were typically 2% too large with Pr or Nd and 1 to 2% too small with Dy to Tm, against 0.5% too large with Y, La or Lu."], "values": {"volume_Å3_per_atom": 11.21, "density_g_per_cm3": 6.14, "formation_energy_eV_per_atom": -3.077, "band_gap_eV": 4.89, "least_direct_gap_eV": 4.89, "magnetic_order_without_4f_moments": "none"}, "structure": {"cell": {"a": 12.15}, "sites": [["Er", "24c", 0.125, 0, 0.25], ["Al", "16a", 0, 0, 0], ["Al", "24d", 0.375, 0, 0.25], ["O", "96h", 0.0296, 0.0508, 0.6497]], "relaxed_in": "RPBE", "starting_structure": "a measured one from the Crystallography Open Database", "before_relaxation": {"space_group": "Ia-3d", "cell": {"a": 11.983}, "sites": [["Er", "24c", 0.125, 0, 0.25], ["Al", "16a", 0, 0, 0], ["Al", "24d", 0.375, 0, 0.25], ["O", "96h", 0.0303, 0.051, 0.649]]}}, "measured": ["Measured at 295 K: a = 11.983 Å (Dobrzycki et al., Inorganic Chemistry, 2004; COD 4312132). The relaxed volume is 4.2% larger. In the measured cell, the relaxed fractional coordinates put every atom within 0.02 Å of its measured place."], "notes_on_the_results": {"notes": ["Relaxed Er₃Al₅O₁₂: space group Ia-3d, 80 atoms in the primitive cell, 11.21 Å³ per atom, 6.14 g/cm³", "Neighbours: Er has 8 O (4 at 2.32 and 4 at 2.46 Å). Al1 has 6 O at 1.95 Å [AlO₆ octahedron, angles 86 to 94°]. Al2 has 4 O at 1.79 Å [AlO₄ tetrahedron, angles 99 to 115°]. O has 2 Al at 1.79 and 1.95 Å (130° apart) and 2 Er at 2.32 and 2.46 Å. The shortest Er–Al distance is 3.04 Å, Al–Al 3.40 Å and Er–Er 3.72 Å.", "Formation energy: −3.077 eV per atom, from hcp Er (space group P6_3/mmc), fcc Al (space group Fm-3m) and O₂ molecules.", "Magnetism: no moments survive from a start with parallel spins. Er's 4f moment is left out, since its 4f electrons are held in the core.", "Band gap (RPBE): 4.89 eV, direct, at Γ."]}, "run_times": {"this_calculation": ["The learned potential PET-OMat, first guess at the structure, which DFT may not use (80 atoms): 11 s on 4 vCPUs (Intel Xeon).", "Our DFT code, RPBE single point, 2 runs (80 atoms): 20 s (4×4×4 k-mesh) and 24 s (3×3×3 k-mesh, spin-polarised) on 16 vCPUs (Intel Xeon).", "Our DFT code, RPBE relaxation (80 atoms, 3×3×3 k-mesh, 6 steps): 97 s on 16 vCPUs (Intel Xeon).", "Our DFT code, RPBE single point with band energies, 3 runs (80 atoms, 3×3×3 k-mesh): from 15 s (bands at 2 k-points) to 25 s (bands at 8 k-points) on 16 vCPUs, summing to 62 s.", "Together these used 55 vCPU-minutes."]}}